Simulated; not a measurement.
{"material": "amorphous C at 2.484 g/cm³", "nominal_atomic_percent": {"C": 100.0}, "how_its_cells_were_made": "Learned potentials (NEPs) cooled 6 melts of about 100 atoms (starting temperature 4500 to 5100 K) at 160 to 670 K/ps, at the stated density. Of several coolings of each, the amorphous one of lowest energy was annealed by the learned potential PET-MAD. The amorphous ones were 3 from NEP89. VASP, in r²SCAN+rVV10 without spin, then relaxed each glass's atoms at 0 K. Springs hindered gas molecules from forming while it was hot. The density is an input. So fast a quench leaves far more dangling bonds than a real film has, and the composition may really crystallise or unmix.", "cell": "Number 3 of 3. One cell's values scatter about the glass's.", "atoms_in_the_cell": {"C": 100}, "structure": {"method": "A learned potential's quench, last relaxed in r²SCAN+rVV10 by our DFT code.", "cubic_cell_side_angstrom": 9.294, "positions_angstrom": {"C": [[5.27, 1.15, 8.1], [3.13, 0.8, 3.38], [1.45, 6.85, 2.99], [7.93, 5.46, 5.29], [6.79, 6.24, 5.62], [7.72, 6.68, 1.37], [3.78, 9.09, 5.68], [4.33, 3.23, 3.17], [4.49, 7.25, 2.12], [4.21, 7.83, 5.42], [2.89, 2.16, 7.4], [6.49, 6.62, 7.1], [8.68, 8.36, 3.03], [8.86, 3.54, 4.17], [0.49, 7.75, 3.61], [7.7, 1.28, 7.29], [3.39, 9.1, 7.15], [5.14, 1.73, 1.11], [4.06, 2.78, 6.76], [2.8, 4.95, 4.03], [4.35, 3.87, 7.69], [8.14, 7.99, 1.74], [3.74, 7.71, 0.93], [6.81, 6.53, 0.22], [1.16, 0.62, 7.72], [2.95, 7.7, 7.36], [7.81, 4.51, 4.22], [9.11, 5.23, 6.16], [5.39, 2.5, 2.34], [2.68, 2.64, 8.63], [7.13, 1.0, 3.06], [9.05, 2.6, 3.16], [2.3, 7.04, 8.38], [6.9, 2.7, 9.12], [4.46, 0.3, 2.82], [3.62, 3.69, 8.82], [0.23, 3.07, 5.36], [0.93, 6.0, 6.51], [7.7, 8.37, 8.64], [3.19, 6.96, 6.11], [1.86, 2.0, 0.3], [2.54, 7.15, 0.55], [5.89, 6.37, 4.46], [6.09, 1.62, 5.76], [2.07, 1.55, 2.77], [3.7, 4.37, 0.71], [0.61, 5.9, 0.95], [8.14, 8.81, 0.65], [1.06, 1.95, 4.96], [5.0, 5.93, 2.22], [5.03, 7.5, 4.37], [3.03, 0.59, 4.78], [6.74, 3.27, 2.31], [8.75, 3.49, 7.78], [3.6, 5.56, 6.26], [9.28, 3.79, 6.5], [5.67, 5.78, 9.23], [8.97, 4.39, 8.81], [2.85, 3.76, 1.69], [0.67, 5.39, 8.9], [4.49, 2.79, 4.45], [5.79, 1.86, 9.21], [4.79, 5.23, 0.93], [8.59, 5.56, 1.47], [4.74, 8.15, 3.14], [3.25, 4.58, 5.31], [1.99, 6.12, 4.03], [7.71, 2.55, 7.99], [7.74, 2.17, 2.71], [0.94, 1.86, 3.54], [8.22, 4.4, 0.7], [5.68, 1.27, 3.26], [4.34, 0.14, 8.27], [6.8, 4.47, 3.27], [7.34, 1.0, 5.99], [2.31, 0.96, 6.97], [1.6, 6.65, 1.52], [9.23, 8.75, 5.76], [5.47, 1.83, 4.56], [8.36, 0.18, 8.01], [2.2, 2.46, 1.58], [1.69, 6.81, 5.4], [2.05, 1.2, 5.54], [1.4, 6.0, 7.9], [3.82, 3.35, 5.47], [0.17, 9.19, 7.12], [4.24, 8.91, 0.32], [8.09, 0.08, 5.17], [0.75, 7.92, 4.99], [7.91, 9.25, 3.78], [5.49, 5.94, 7.79], [8.95, 0.52, 0.06], [4.57, 0.51, 1.34], [5.91, 5.57, 3.27], [5.26, 1.88, 6.84], [4.5, 5.18, 7.19], [3.3, 4.13, 2.99], [0.95, 1.04, 9.09], [7.23, 7.16, 8.28], [7.2, 3.54, 0.9]]}}, "density": {"method": "It's an input.", "g_per_cm3": 2.48}, "pressure": {"method": "The static pressure at that density, in r²SCAN+rVV10 by our DFT code.", "known_error": "It was within 1.5 GPa of VASP's in 19 films. It depends on the quench, and isn't a prediction of a deposited film's stress.", "caution": "Some of these results are doubtful; see the notes after them.", "gpa": 10.4, "notes_on_the_results": {"caution": ["At this density the quenched network is strongly compressed, so the values below aren't those of a film that is free of stress."]}}, "thermal_conductivity": {"method": "Calculated by the harmonic theory of Allen and Feldman, in r²SCAN+rVV10 without spin, by our plane-wave PAW DFT code. That relaxed the cell's atoms again at its volume, to 0.003 eV/Å, and found its force constants by perturbation theory, at 500 eV and the k-point (¼, ¼, ¼). They were interpolated to 4×4×4 wavevectors. The long-ranged forces of the Born charges are left out in this cell, where the filled and empty levels at that k-point, which may be a defect's, lie within 0.5 eV, and the levels there are smeared by 0.05 eV. A mode's diffusivity sums its couplings to the others by the heat flux, and we gave that sum's delta function a Gaussian's standard deviation of 2.7 meV, which is four spacings of the lower half of the modes. The modes have Bose–Einstein statistics, and the structure is frozen at every temperature. Anharmonicity, the long free paths of sound waves, any electrons' heat and a film's interfaces are left out.", "known_error": "It failed its check, and can read far too low. For 17 films of silicon nitride, silicon and carbon at room temperature, it gave a median 0.7 of the measured value, and 0.4 to 1.0 for eight in ten. It told them apart no better than one constant does. Hydrogenated silicon came out at a third of the measured value, and a bulk diamond-like carbon at under a tenth. Three carbon films read 0.8 to 1.5 at room temperature, and 0.4 to 0.9 at 100 K.", "cautions": ["Some of these results are doubtful; see the notes after them."], "at_300_k_w_per_m_k": 2.02, "along_x_y_and_z_at_300_k_w_per_m_k": [1.66, 1.85, 2.54], "by_temperature_w_per_m_k": {"100 K": 0.464, "150 K": 0.86, "200 K": 1.28, "250 K": 1.67, "300 K": 2.02, "400 K": 2.56, "500 K": 2.94, "600 K": 3.2}, "notes_on_the_results": {"cautions": ["In this cell, halving or doubling the Gaussian changes the value at 100 K by 20%."]}}, "notes_on_the_results": {"remarks": ["3 of the 6 melts ended with crystallites or stacked layers, and are left out."]}, "run_times": ["r²SCAN+rVV10 relaxation, perturbation theory and Allen–Feldman sums in our DFT code (100 atoms): 308 s on 16 vCPUs (AMD EPYC)."]}